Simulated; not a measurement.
{"material": "amorphous Zr₀.₉Hf₀.₁O₂ on Si", "family": "amorphous insulators on silicon, germanium and other cubic channels", "design": {"channel": "Si", "host": "Zr", "guest": "Hf", "share": 0.1, "nitrogen": 0}, "what": "one periodic stack of amorphous Zr₀.₉Hf₀.₁O₂ and Si(001), with two interfaces", "formula": "Hf4Zr33O90Si88", "method": "A stack is periodic, with two abrupt interfaces on Si(001), and has no native oxide, interlayer, hydrogen or fixed charge. The insulator has just enough extra anions to take the electrons of the faces' cut bonds. The insulator was melted and quenched between the faces by the learned potential PET-MAD, with every mass set to 25 u, under restraints that keep the channel whole, its back bonds free of anions, the anions apart and the film unpolarised. Then r²SCAN relaxed it for up to about eight steps at one k-point, with the channel's inner planes held, and lined up the two sides by the potentials at their atoms. The insulator's edges are medians over 6 cells of the glass alone, which PET-MAD quenched and r²SCAN relaxed. They are from PBE0 with 1/ε∞ of exact exchange, in one snapshot of PET-MAD's zero-point and 300 K vibrations. The channel's edges are HSE06's at r²SCAN's lattice, with the valence edge raised as spin–orbit coupling raises r²SCAN's. The code is our DFT code, but for the channel's lattice and spin–orbit shift and the glass's ε∞, which are VASP's.", "check_against_measurements": {"summary": "This method failed its check, against internal photoemission from one group on 12 channels and photoemission from seven groups on silicon. Between channels, a change in the insulator's conduction edge over the channel's valence edge was 0.68 eV off (root mean square), where 0.5 was allowed and predicting no change gives 0.70. A change of insulator was 0.69 eV off for electrons, against 0.64, and 0.87 for holes, against 0.92. Without silica, both were about twice as far off as predicting no change. Against internal photoemission, the conduction edges of insulators other than silica lay 0.5 eV too low on silicon, on average, and 0.5 eV too high on germanium. Barriers for holes were 0.7 eV too high on average, and Al₂O₃'s and HfO₂'s on silicon 0.9 to 2.3 eV too high. Nine of the alloy channels weren't compared, SiGe among them. The channel's gap, which the barrier for electrons subtracts, is unchecked, as are the density, the permittivity and the bonds.", "properties": {}}, "caveats": ["The potential feels no long-range field, and it sets where the ions near the interface end up, and so the interface's dipole. Melting eight pairs again in r²SCAN moved their mean barriers by up to 0.7 eV, and the standard errors leave that out.", "A stack has a gap if r²SCAN gives it over 0.3 eV at its one k-point. The others are averaged in, and the mean is unsound if they are the majority.", "By our own rule, a cell is partly crystallised if its cations' strongest Bragg peak is over half a perfect crystal's. Glassy ones have 0.15 to 0.4 of it, and some lie between.", "The hybrid's gaps of these glasses can miss those of real films by about 2 eV either way. Silica's is 9.9 eV against a measured 8.9 (Afanas'ev and Stesmans, 2000)."], "why_null": "On silicon, melts by this potential put the conduction edges of Al₂O₃, AlN and ZrO₂ 0.9 to 1.7 eV below those from internal photoemission, so such melts' barriers are left null where the cations are mostly Al or mostly Zr.", "against_photoemission": "This very pair wasn't compared. In the check's ZrO₂ on Si, the insulator's conduction edge over the channel's valence edge is 0.57 eV below the median of 3 series of measurements (whose values span 1.0 eV), and the barrier for holes is 0.30 eV above the median of 3 series of measurements (whose values span 0.6 eV). This design may miss by another amount.", "this_stack": {"electron_barrier_ev": null, "hole_barrier_ev": null, "r2scan_gap_at_one_k_point_ev": 1.287}, "mean_of_all_stacks": {"electron_barrier_ev": null, "hole_barrier_ev": null, "percent_with_a_gap": 100.0}, "partly_crystallised": false, "strongest_bragg_peak_of_the_cations": 0.262, "mean_atom_of_the_channel_faces": {"bonds_to_insulator_anions": 2.0, "bonds_to_insulator_cations": 0.0, "bonds_along_the_face": 0.0, "share_with_under_four_bonds": 0.0}, "largest_force_left_ev_angstrom": 0.119, "quench_ps": 13.8, "structure_from_learned_potential": {"lattice_angstrom": [[10.88, 0.0, 0.0], [0.0, 10.88, 0.0], [0.0, 0.0, 29.802]], "sites_fractional": [["Si", 0.9856, 0.9818, 0.4582], ["Si", 0.2771, 0.2587, 0.4584], ["Si", 0.0363, 0.5236, 0.4587], ["Si", 0.2469, 0.7355, 0.4601], ["Si", 0.5383, 0.0311, 0.4525], ["Si", 0.7436, 0.2369, 0.4601], ["Si", 0.4775, 0.4714, 0.4626], ["Si", 0.775, 0.7736, 0.4524], ["Si", 0.1351, 0.3739, 0.4136], ["Si", 0.3874, 0.1314, 0.4093], ["Si", 0.1335, 0.8764, 0.4143], ["Si", 0.3831, 0.6224, 0.4144], ["Si", 0.6291, 0.3768, 0.4152], ["Si", 0.8806, 0.1275, 0.4127], ["Si", 0.6367, 0.8832, 0.4078], ["Si", 0.8885, 0.6274, 0.4122], ["Si", 0.0048, 0.2535, 0.3671], ["Si", 0.2546, 0.0034, 0.3669], ["Si", 0.0075, 0.7545, 0.3656], ["Si", 0.2539, 0.5027, 0.3664], ["Si", 0.5075, 0.2579, 0.3646], ["Si", 0.7584, 0.0076, 0.3635], ["Si", 0.5037, 0.7515, 0.3668], ["Si", 0.7533, 0.503, 0.368], ["Si", 0.125, 0.125, 0.3194], ["Si", 0.375, 0.375, 0.3194], ["Si", 0.125, 0.625, 0.3194], ["Si", 0.375, 0.875, 0.3194], ["Si", 0.625, 0.125, 0.3194], ["Si", 0.875, 0.375, 0.3194], ["Si", 0.625, 0.625, 0.3194], ["Si", 0.875, 0.875, 0.3194], ["Si", 0.0, 0.0, 0.2738], ["Si", 0.25, 0.25, 0.2738], ["Si", 0.0, 0.5, 0.2738], ["Si", 0.25, 0.75, 0.2738], ["Si", 0.5, 0.0, 0.2738], ["Si", 0.75, 0.25, 0.2738], ["Si", 0.5, 0.5, 0.2738], ["Si", 0.75, 0.75, 0.2738], ["Si", 0.125, 0.375, 0.2282], ["Si", 0.375, 0.125, 0.2282], ["Si", 0.125, 0.875, 0.2282], ["Si", 0.375, 0.625, 0.2282], ["Si", 0.625, 0.375, 0.2282], ["Si", 0.875, 0.125, 0.2282], ["Si", 0.625, 0.875, 0.2282], ["Si", 0.875, 0.625, 0.2282], ["Si", 0.0, 0.25, 0.1825], ["Si", 0.25, 0.0, 0.1825], ["Si", 0.0, 0.75, 0.1825], ["Si", 0.25, 0.5, 0.1825], ["Si", 0.5, 0.25, 0.1825], ["Si", 0.75, 0.0, 0.1825], ["Si", 0.5, 0.75, 0.1825], ["Si", 0.75, 0.5, 0.1825], ["Si", 0.125, 0.125, 0.1369], ["Si", 0.375, 0.375, 0.1369], ["Si", 0.125, 0.625, 0.1369], ["Si", 0.375, 0.875, 0.1369], ["Si", 0.625, 0.125, 0.1369], ["Si", 0.875, 0.375, 0.1369], ["Si", 0.625, 0.625, 0.1369], ["Si", 0.875, 0.875, 0.1369], ["Si", 0.0014, 0.0016, 0.0913], ["Si", 0.2499, 0.2472, 0.0924], ["Si", 0.9941, 0.5095, 0.0908], ["Si", 0.2521, 0.7453, 0.0889], ["Si", 0.5, 0.0034, 0.0907], ["Si", 0.7444, 0.2513, 0.0895], ["Si", 0.5028, 0.4978, 0.0879], ["Si", 0.749, 0.7504, 0.0895], ["Si", 0.1276, 0.3816, 0.0518], ["Si", 0.3715, 0.125, 0.0441], ["Si", 0.1211, 0.873, 0.0449], ["Si", 0.3826, 0.624, 0.0404], ["Si", 0.6198, 0.3681, 0.038], ["Si", 0.8771, 0.1289, 0.0467], ["Si", 0.6299, 0.8845, 0.0452], ["Si", 0.8666, 0.6259, 0.0396], ["Si", 0.9856, 0.2811, 0.0073], ["Si", 0.2741, 0.9704, 0.0016], ["Si", 0.9712, 0.7804, 0.9974], ["Si", 0.2622, 0.4749, 0.0012], ["Si", 0.4626, 0.2633, 0.9925], ["Si", 0.7703, 0.9953, 0.9984], ["Si", 0.4973, 0.7755, 0.9975], ["Si", 0.7661, 0.4733, 0.9916], ["O", 0.67, 0.9978, 0.7481], ["Zr", 0.6241, 0.83, 0.8898], ["O", 0.645, 0.4002, 0.6989], ["O", 0.2532, 0.9197, 0.6744], ["Hf", 0.186, 0.2807, 0.8263], ["O", 0.0218, 0.7602, 0.5679], ["O", 0.8062, 0.5253, 0.6581], ["O", 0.0003, 0.9988, 0.9105], ["O", 0.2716, 0.9623, 0.5832], ["O", 0.009, 0.4876, 0.5106], ["O", 0.0437, 0.269, 0.5633], ["O", 0.4931, 0.9092, 0.6632], ["O", 0.0215, 0.5258, 0.5984], ["Zr", 0.2855, 0.5502, 0.6476], ["Zr", 0.2298, 0.7858, 0.8158], ["O", 0.328, 0.1614, 0.6975], ["Zr", 0.0146, 0.7205, 0.7336], ["O", 0.6012, 0.4924, 0.8066], ["Zr", 0.7242, 0.4931, 0.8715], ["Zr", 0.9776, 0.5144, 0.8093], ["O", 0.5759, 0.5114, 0.5991], ["Zr", 0.1311, 0.877, 0.9075], ["O", 0.5181, 0.5177, 0.5127], ["O", 0.3618, 0.3725, 0.9833], ["O", 0.8037, 0.5494, 0.5639], ["O", 0.0596, 0.0974, 0.7147], ["O", 0.4821, 0.1959, 0.9432], ["Zr", 0.4838, 0.2935, 0.7015], ["O", 0.3392, 0.2117, 0.5809], ["O", 0.2461, 0.6561, 0.7081], ["Hf", 0.8403, 0.3976, 0.7065], ["Zr", 0.2212, 0.025, 0.7384], ["Zr", 0.5435, 0.0267, 0.7904], ["O", 0.8282, 0.4027, 0.8159], ["O", 0.6968, 0.7056, 0.4904], ["O", 0.5388, 0.7691, 0.572], ["O", 0.3895, 0.9262, 0.7583], ["O", 0.9023, 0.8646, 0.7371], ["O", 0.5343, 0.1859, 0.6464], ["Zr", 0.2538, 0.5052, 0.7562], ["Zr", 0.3726, 0.0759, 0.6336], ["O", 0.0388, 0.7451, 0.9487], ["Zr", 0.6557, 0.8912, 0.6219], ["O", 0.2781, 0.4941, 0.5762], ["O", 0.1414, 0.6304, 0.4755], ["O", 0.2857, 0.9233, 0.8651], ["Zr", 0.5463, 0.6682, 0.7974], ["O", 0.0544, 0.2316, 0.9632], ["Hf", 0.8364, 0.0367, 0.7218], ["O", 0.5616, 0.8487, 0.8221], ["O", 0.8888, 0.0391, 0.7921], ["O", 0.6348, 0.6541, 0.8639], ["O", 0.4407, 0.1686, 0.8457], ["O", 0.2392, 0.1446, 0.7867], ["O", 0.1774, 0.5163, 0.9592], ["O", 0.3639, 0.6629, 0.796], ["O", 0.1787, 0.1492, 0.6309], ["Zr", 0.1323, 0.6048, 0.5549], ["O", 0.8657, 0.8826, 0.9847], ["O", 0.9074, 0.5695, 0.8755], ["O", 0.642, 0.1278, 0.472], ["Zr", 0.8974, 0.376, 0.558], ["O", 0.795, 0.2865, 0.6019], ["O", 0.3274, 0.4037, 0.8203], ["O", 0.9026, 0.6926, 0.7945], ["O", 0.6108, 0.3378, 0.8723], ["Zr", 0.8815, 0.6536, 0.6169], ["O", 0.5715, 0.2764, 0.5527], ["Zr", 0.1244, 0.25, 0.6811], ["Zr", 0.4332, 0.3747, 0.5759], ["Zr", 0.4141, 0.8833, 0.5479], ["Zr", 0.0815, 0.573, 0.9071], ["O", 0.438, 0.6517, 0.6576], ["O", 0.5563, 0.6978, 0.7319], ["O", 0.2353, 0.0026, 0.9492], ["O", 0.5333, 0.9942, 0.8973], ["O", 0.0264, 0.023, 0.509], ["O", 0.7905, 0.8709, 0.8717], ["Zr", 0.1338, 0.8574, 0.625], ["Zr", 0.6448, 0.1587, 0.9], ["O", 0.6754, 0.1134, 0.8327], ["O", 0.3789, 0.8673, 0.9901], ["O", 0.8124, 0.2983, 0.5025], ["O", 0.2235, 0.1801, 0.4992], ["O", 0.8272, 0.2156, 0.8891], ["O", 0.4207, 0.4291, 0.7428], ["Zr", 0.6414, 0.6266, 0.5481], ["O", 0.9627, 0.315, 0.6705], ["O", 0.8765, 0.875, 0.477], ["O", 0.6968, 0.7226, 0.6492], ["O", 0.4146, 0.4056, 0.6461], ["O", 0.5266, 0.2106, 0.7623], ["O", 0.0107, 0.2156, 0.8348], ["O", 0.2054, 0.4245, 0.6917], ["O", 0.3731, 0.3667, 0.4777], ["Zr", 0.0087, 0.1729, 0.9031], ["O", 0.2041, 0.1885, 0.8865], ["O", 0.5644, 0.7578, 0.9495], ["O", 0.1285, 0.6334, 0.7882], ["O", 0.7564, 0.0188, 0.5693], ["O", 0.2929, 0.7709, 0.5106], ["O", 0.7249, 0.4983, 0.9402], ["O", 0.7611, 0.0039, 0.6605], ["Zr", 0.6612, 0.1715, 0.5931], ["O", 0.1903, 0.6988, 0.8797], ["Zr", 0.4956, 0.3381, 0.8125], ["Zr", 0.3585, 0.0801, 0.8959], ["Zr", 0.8341, 0.208, 0.8137], ["O", 0.8198, 0.2274, 0.7425], ["O", 0.7873, 0.7881, 0.5787], ["Zr", 0.9048, 0.9208, 0.5528], ["O", 0.2252, 0.7038, 0.608], ["O", 0.719, 0.0655, 0.9545], ["O", 0.4704, 0.9627, 0.4935], ["O", 0.1464, 0.8569, 0.7598], ["O", 0.1018, 0.4427, 0.8613], ["O", 0.0606, 0.8588, 0.8429], ["O", 0.0083, 0.7481, 0.6628], ["Hf", 0.1557, 0.1345, 0.5608], ["Zr", 0.6079, 0.563, 0.6625], ["O", 0.0283, 0.9914, 0.5949], ["Zr", 0.4082, 0.7944, 0.7036], ["Zr", 0.8941, 0.8682, 0.8172], ["O", 0.9412, 0.5315, 0.7361], ["O", 0.1125, 0.39, 0.7752], ["O", 0.8849, 0.3804, 0.9878], ["O", 0.5173, 0.0098, 0.5878]]}, "structure_after_r2scan": {"lattice_angstrom": [[10.88, 0.0, 0.0], [0.0, 10.88, 0.0], [0.0, 0.0, 29.802]], "sites_fractional": [["Si", 0.9823, 0.9786, 0.4581], ["Si", 0.2718, 0.2568, 0.4584], ["Si", 0.0293, 0.5191, 0.4581], ["Si", 0.2395, 0.7296, 0.4594], ["Si", 0.5336, 0.0275, 0.4517], ["Si", 0.7373, 0.2327, 0.4591], ["Si", 0.4711, 0.4679, 0.46], ["Si", 0.7719, 0.7717, 0.4509], ["Si", 0.1306, 0.3715, 0.4137], ["Si", 0.3831, 0.1295, 0.4097], ["Si", 0.1299, 0.8737, 0.4144], ["Si", 0.3775, 0.6201, 0.4135], ["Si", 0.6249, 0.3737, 0.4145], ["Si", 0.8784, 0.1256, 0.413], ["Si", 0.633, 0.8809, 0.4073], ["Si", 0.8849, 0.6247, 0.4118], ["Si", 0.0023, 0.2512, 0.3666], ["Si", 0.2524, 0.0014, 0.3667], ["Si", 0.005, 0.7521, 0.3653], ["Si", 0.25, 0.5, 0.3658], ["Si", 0.5042, 0.2547, 0.3643], ["Si", 0.7564, 0.0058, 0.3634], ["Si", 0.5008, 0.7494, 0.3663], ["Si", 0.7504, 0.5004, 0.3674], ["Si", 0.125, 0.125, 0.3194], ["Si", 0.375, 0.375, 0.3194], ["Si", 0.125, 0.625, 0.3194], ["Si", 0.375, 0.875, 0.3194], ["Si", 0.625, 0.125, 0.3194], ["Si", 0.875, 0.375, 0.3194], ["Si", 0.625, 0.625, 0.3194], ["Si", 0.875, 0.875, 0.3194], ["Si", 0.0, 0.0, 0.2738], ["Si", 0.25, 0.25, 0.2738], ["Si", 0.0, 0.5, 0.2738], ["Si", 0.25, 0.75, 0.2738], ["Si", 0.5, 0.0, 0.2738], ["Si", 0.75, 0.25, 0.2738], ["Si", 0.5, 0.5, 0.2738], ["Si", 0.75, 0.75, 0.2738], ["Si", 0.125, 0.375, 0.2282], ["Si", 0.375, 0.125, 0.2282], ["Si", 0.125, 0.875, 0.2282], ["Si", 0.375, 0.625, 0.2282], ["Si", 0.625, 0.375, 0.2282], ["Si", 0.875, 0.125, 0.2282], ["Si", 0.625, 0.875, 0.2282], ["Si", 0.875, 0.625, 0.2282], ["Si", 0.0, 0.25, 0.1825], ["Si", 0.25, 0.0, 0.1825], ["Si", 0.0, 0.75, 0.1825], ["Si", 0.25, 0.5, 0.1825], ["Si", 0.5, 0.25, 0.1825], ["Si", 0.75, 0.0, 0.1825], ["Si", 0.5, 0.75, 0.1825], ["Si", 0.75, 0.5, 0.1825], ["Si", 0.125, 0.125, 0.1369], ["Si", 0.375, 0.375, 0.1369], ["Si", 0.125, 0.625, 0.1369], ["Si", 0.375, 0.875, 0.1369], ["Si", 0.625, 0.125, 0.1369], ["Si", 0.875, 0.375, 0.1369], ["Si", 0.625, 0.625, 0.1369], ["Si", 0.875, 0.875, 0.1369], ["Si", 0.0001, 0.002, 0.0913], ["Si", 0.2481, 0.2481, 0.0926], ["Si", 0.993, 0.5088, 0.0911], ["Si", 0.2509, 0.7454, 0.0895], ["Si", 0.4975, 0.0041, 0.091], ["Si", 0.7438, 0.2508, 0.0899], ["Si", 0.5013, 0.4972, 0.0881], ["Si", 0.7474, 0.7507, 0.0902], ["Si", 0.1245, 0.3806, 0.0516], ["Si", 0.365, 0.1224, 0.0442], ["Si", 0.1163, 0.8691, 0.0453], ["Si", 0.3785, 0.6227, 0.0411], ["Si", 0.6152, 0.3634, 0.0385], ["Si", 0.8744, 0.1278, 0.0464], ["Si", 0.6259, 0.8831, 0.0464], ["Si", 0.8608, 0.622, 0.0404], ["Si", 0.9821, 0.2807, 0.0074], ["Si", 0.2671, 0.9666, 0.002], ["Si", 0.9637, 0.7757, 0.9992], ["Si", 0.259, 0.4745, 0.0017], ["Si", 0.4554, 0.2601, 0.9933], ["Si", 0.7649, 0.992, 0.9999], ["Si", 0.4921, 0.7744, 0.9998], ["Si", 0.7597, 0.469, 0.9929], ["O", 0.6568, 0.9911, 0.7507], ["Zr", 0.6103, 0.8245, 0.8914], ["O", 0.631, 0.3869, 0.6976], ["O", 0.2394, 0.9116, 0.6737], ["Hf", 0.1715, 0.2704, 0.8261], ["O", 0.0102, 0.7525, 0.5681], ["O", 0.7921, 0.5138, 0.6571], ["O", 0.9857, 0.9944, 0.9124], ["O", 0.2591, 0.9541, 0.5829], ["O", 0.9987, 0.4819, 0.51], ["O", 0.0278, 0.2582, 0.5632], ["O", 0.4802, 0.9005, 0.6627], ["O", 0.0079, 0.5173, 0.5979], ["Zr", 0.2761, 0.5415, 0.648], ["Zr", 0.2114, 0.7761, 0.8167], ["O", 0.3128, 0.153, 0.6968], ["Zr", 0.9944, 0.7108, 0.7345], ["O", 0.5837, 0.4854, 0.8083], ["Zr", 0.7082, 0.485, 0.873], ["Zr", 0.9634, 0.5051, 0.8106], ["O", 0.5636, 0.4982, 0.5931], ["Zr", 0.1138, 0.8703, 0.9087], ["O", 0.5145, 0.5203, 0.5086], ["O", 0.3582, 0.372, 0.9836], ["O", 0.7923, 0.544, 0.5635], ["O", 0.0419, 0.0857, 0.7131], ["O", 0.4731, 0.1923, 0.9438], ["Zr", 0.4684, 0.2821, 0.7014], ["O", 0.3272, 0.2041, 0.5818], ["O", 0.2413, 0.645, 0.7085], ["Hf", 0.8254, 0.3892, 0.7063], ["Zr", 0.2043, 0.0126, 0.7375], ["Zr", 0.5259, 0.0187, 0.7917], ["O", 0.8114, 0.396, 0.8161], ["O", 0.6956, 0.7068, 0.4902], ["O", 0.5268, 0.7642, 0.5704], ["O", 0.3725, 0.9203, 0.7581], ["O", 0.8824, 0.8551, 0.7391], ["O", 0.5216, 0.1764, 0.6462], ["Zr", 0.241, 0.4953, 0.7566], ["Zr", 0.3584, 0.0667, 0.6333], ["O", 0.0265, 0.7377, 0.9499], ["Zr", 0.6418, 0.8811, 0.6218], ["O", 0.2651, 0.486, 0.5756], ["O", 0.1341, 0.625, 0.4758], ["O", 0.2702, 0.9135, 0.8658], ["Zr", 0.5283, 0.6617, 0.8003], ["O", 0.0487, 0.231, 0.9626], ["Hf", 0.8223, 0.0283, 0.7229], ["O", 0.5408, 0.8427, 0.825], ["O", 0.8749, 0.0332, 0.7933], ["O", 0.6212, 0.6481, 0.8657], ["O", 0.4199, 0.1565, 0.8433], ["O", 0.2162, 0.1346, 0.7851], ["O", 0.1747, 0.5158, 0.9593], ["O", 0.3458, 0.6524, 0.7989], ["O", 0.164, 0.1408, 0.63], ["Zr", 0.1198, 0.5969, 0.5543], ["O", 0.8601, 0.8792, 0.9863], ["O", 0.8929, 0.5569, 0.8766], ["O", 0.6372, 0.1231, 0.4718], ["Zr", 0.8849, 0.3698, 0.558], ["O", 0.7758, 0.2823, 0.6008], ["O", 0.3122, 0.3927, 0.8195], ["O", 0.8894, 0.684, 0.7966], ["O", 0.5941, 0.3296, 0.8731], ["Zr", 0.8681, 0.6449, 0.6168], ["O", 0.5546, 0.2641, 0.5502], ["Zr", 0.1101, 0.2396, 0.6805], ["Zr", 0.4187, 0.3663, 0.5728], ["Zr", 0.4036, 0.8803, 0.5462], ["Zr", 0.0671, 0.5626, 0.9088], ["O", 0.4301, 0.6417, 0.6579], ["O", 0.5394, 0.7036, 0.7364], ["O", 0.2243, 0.9945, 0.9494], ["O", 0.5196, 0.99, 0.8981], ["O", 0.0218, 0.0169, 0.5095], ["O", 0.7755, 0.8666, 0.8723], ["Zr", 0.1201, 0.848, 0.6248], ["Zr", 0.6328, 0.1523, 0.902], ["O", 0.6582, 0.1093, 0.8338], ["O", 0.3765, 0.8684, 0.9908], ["O", 0.8015, 0.2938, 0.5027], ["O", 0.2165, 0.1804, 0.4996], ["O", 0.8128, 0.2117, 0.8899], ["O", 0.4079, 0.4188, 0.7427], ["Zr", 0.6327, 0.6252, 0.5457], ["O", 0.9495, 0.308, 0.6706], ["O", 0.872, 0.8735, 0.4761], ["O", 0.6781, 0.7061, 0.6462], ["O", 0.4104, 0.4016, 0.6448], ["O", 0.5118, 0.2016, 0.762], ["O", 0.9944, 0.2126, 0.8357], ["O", 0.1951, 0.4133, 0.6911], ["O", 0.3681, 0.3646, 0.4783], ["Zr", 0.9946, 0.1684, 0.904], ["O", 0.1887, 0.1783, 0.886], ["O", 0.5578, 0.7529, 0.9516], ["O", 0.1121, 0.6235, 0.7871], ["O", 0.7449, 0.0106, 0.57], ["O", 0.2847, 0.7668, 0.5098], ["O", 0.7124, 0.4907, 0.9417], ["O", 0.7468, 0.9886, 0.6622], ["Zr", 0.6452, 0.1624, 0.5913], ["O", 0.1683, 0.6912, 0.8794], ["Zr", 0.4814, 0.3287, 0.8126], ["Zr", 0.3439, 0.0695, 0.8956], ["Zr", 0.8177, 0.2018, 0.8141], ["O", 0.8071, 0.2197, 0.7427], ["O", 0.7774, 0.7822, 0.5794], ["Zr", 0.8934, 0.9126, 0.552], ["O", 0.2104, 0.6924, 0.609], ["O", 0.7096, 0.058, 0.9556], ["O", 0.4636, 0.9603, 0.4927], ["O", 0.1286, 0.8469, 0.7598], ["O", 0.0897, 0.4354, 0.862], ["O", 0.0442, 0.8558, 0.8438], ["O", 0.9928, 0.7401, 0.6635], ["Hf", 0.1431, 0.1268, 0.5598], ["Zr", 0.5925, 0.5405, 0.6565], ["O", 0.0148, 0.9816, 0.5949], ["Zr", 0.3979, 0.7852, 0.7038], ["Zr", 0.8782, 0.8614, 0.8179], ["O", 0.9225, 0.524, 0.7367], ["O", 0.0974, 0.382, 0.7754], ["O", 0.8826, 0.3812, 0.9874], ["O", 0.5049, 0.0029, 0.5878]]}, "definitions": "The barrier for holes is the channel's valence edge less the insulator's, and that for electrons is the insulator's conduction edge less the channel's. By our own rule, the glass's valence edge passes over one filled level for every 20 anions, which in oxides usually puts it 0.2 to 0.7 eV under the highest, and with nitrogen can put it further. Its conduction edge passes over up to as many empty levels that are spread over fewer than ten atoms.", "run_times": ["r²SCAN and HSE06 on the channel's crystal in our DFT code (8 atoms): 26 s on 16 vCPUs (Intel Xeon).", "melt, quench and vibrations of the glass with PET-MAD, 6 runs (99 atoms): 2,124 to 2,845 s each on 4 vCPUs (AMD EPYC).", "r²SCAN relaxation of the glass in our DFT code, 6 runs (99 atoms): 138 to 307 s each on 16 vCPUs (AMD EPYC).", "levels of the glass in our DFT code, once with HSE06 and twice with dielectric-dependent PBE0, 6 runs (99 atoms): 221 to 571 s each on 16 vCPUs (AMD EPYC, Intel Xeon).", "melt and quench of the insulator on the channel with PET-MAD, 10 runs (215 atoms): 540 to 1,748 s each on 16 vCPUs (AMD EPYC, Intel Xeon).", "r²SCAN relaxation of the stack in our DFT code, 10 runs (215 atoms): 128 to 600 s each on 16 vCPUs (AMD EPYC, Intel Xeon)."]}